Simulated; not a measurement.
{"title": "La dissolved in Ta₂N", "series": ["Guests in Ta₂N, on the Ta site", "La in conducting nitrides, on a metal's site"], "method": "Plane-wave PAW DFT in our DFT code, in a neutral periodic cell of the ideal crystal, of fixed size, at 0 K, with no zero-point energy or spin–orbit coupling. The learned potential PET-OMat-S 1.0 proposed starting structures, and gives none of the values. r²SCAN relaxed them with quicker settings: a 2×2×2 k-mesh, a smearing of 0.2 eV, coarser grids, larger cores for a host's late metals, and plane waves that fade out around 390 eV. r²SCAN's energies are single points at those structures, on a 6×6×6 mesh (interpolated from a coarser one) with that cutoff at 510 eV and a search for lower electronic and magnetic states, and are extrapolated from a smearing of 0.1 eV to none. PBEsol, RPBE and optB86b-vdW gave single points on the coarse mesh, with spin only where r²SCAN has moments and with those structures stretched to each one's own lattice, and take r²SCAN's correction for the mesh. Tantalum has 13 valence electrons.", "definitions": "A solution energy is that of putting one guest atom in the crystal, and is positive where that costs energy. The guest comes from double hexagonal close-packed La. A removed host atom goes to a reservoir at either of two limits. Each is where the host meets that pure element (body-centred cubic Ta; N₂ gas) or, if that comes first, where the other element's vacancies cost nothing. Each method has its own limits, which are named as in r²SCAN. These are outer bounds, which ignore antisites, the host's other compounds and any that the guest would form. A relaxation volume is by how much the defect would swell the crystal at a fixed shape (which the bulk modulus also assumes), from the cell's pressure. The strain energy is roughly what that swelling would take off the solution energy, and hasn't been taken off. A route's highest saddle includes the making of any vacancy, and so is its activation energy in equilibrium, along its easiest direction. Routes and sites that aren't listed aren't compared, and may be lower.", "known_errors": "These solution energies haven't been checked against measurements. In compounds, activation energies were on average 51% off the measured ones, and 9 of 10 were too high. That misses our mark for the values. In tests, a final mesh 1.6 times as dense moved 9 solution energies by 0.03 eV on average (0.9% of their size, and 0.06 eV at most). Cells of twice the size moved 15 solution energies by 0.05 eV on average (1.4% of their size, and 0.19 eV at most). VASP in our DFT code's place moved 9 solution energies by 0.01 eV on average (0.3% of their size, and 0.03 eV at most).", "host": {"name": "Ta₂N", "structure": "ε-Fe₂N type, a hexagonal metal with half its octahedral holes filled", "space_group": "P-31m (162)", "r²SCAN lattice constants, Å": [5.29, 5.29, 4.931], "r²SCAN bulk modulus, GPa": 298, "supercell": "108 sites, at least 11.67 Å from their images", "formation energy, eV per atom": {"r²SCAN": -1.03, "PBEsol": -1.06, "RPBE": -0.78, "optB86b-vdW": -1.03}, "r²SCAN mean Bader charges, e": {"Ta": 0.93, "N": -1.86}, "r²SCAN chemical potentials, in eV from the pure elements'": {"Ta-rich": {"Ta": 0.0, "N": -3.09}, "N-rich": {"Ta": -1.54, "N": 0.0}}}, "sites": {"on the Ta site": {"solution energy, eV": {"against pure Ta": {"r²SCAN": 3.17, "PBEsol": 2.99, "RPBE": 2.85, "optB86b-vdW": 2.87}, "Ta-rich": {"r²SCAN": 3.17, "PBEsol": 2.99, "RPBE": 2.85, "optB86b-vdW": 2.87}, "N-rich": {"r²SCAN": 1.63, "PBEsol": 1.41, "RPBE": 1.68, "optB86b-vdW": 1.32}}, "agreement": "r²SCAN, PBEsol, RPBE and optB86b-vdW put its value against pure Ta from 2.85 to 3.17 eV, a spread of 10% of r²SCAN's value.", "in r²SCAN": {"guest's nearest atoms' distances, Å": {"N": [2.33, 2.36, 2.36]}, "guest's Bader charge, e": 1.05, "guest's Bader volume, Å³": 17.4, "guest's moment, μB": 0.0, "relaxation volume, Å³": 12.3, "those distances in the perfect crystal, Å": {"N": [2.14, 2.16, 2.16]}, "guest's distance from the site, Å": 0.05, "largest move of a host atom, Å": 0.2, "strain energy of the fixed cell, eV": 0.1, "atoms around the guest (x y z from it, Å)": "N 1.93 0.00 1.31; N -0.94 -1.65 -1.40; N -0.94 1.65 -1.41; Ta 0.96 1.53 2.47; Ta 0.96 -1.53 2.47; Ta -1.81 0.00 2.49; Ta -2.67 1.57 -0.05; Ta -2.67 -1.57 -0.05; Ta -1.78 0.00 -2.54; Ta 2.72 -1.57 0.02; Ta 2.72 1.57 0.02; Ta 0.01 3.15 -0.12; Ta 0.01 -3.15 -0.12; Ta 0.88 1.58 -2.61; Ta 0.88 -1.58 -2.61"}}}, "compared": {"Ta-rich": {"each route's highest saddle over the guest on its lowest site, eV": {"by Ta vacancies": {"r²SCAN": 5.87, "PBEsol": 6.1, "RPBE": 5.43, "optB86b-vdW": 5.92}}}, "N-rich": {"each route's highest saddle over the guest on its lowest site, or in a pair with a vacancy where that lies lower, eV": {"by Ta vacancies": {"r²SCAN": 4.43, "PBEsol": 4.52, "RPBE": 4.25, "optB86b-vdW": 4.37}}, "such a pair's depth under the lowest site, with its vacancy paid for and with no clusters, eV": {"on Ta sites": {"r²SCAN": 0.11, "PBEsol": -0.14, "RPBE": -0.27, "optB86b-vdW": -0.11}}}}, "run_times": ["r²SCAN relaxation of the perfect supercell, in our DFT code (108 atoms): 62 s on 16 vCPUs (AMD EPYC).", "r²SCAN single points at the full cutoff, on the fine mesh with a search for lower electronic states, and on the coarse mesh, in our DFT code (108 atoms): 356 s on 32 vCPUs (AMD EPYC).", "single points in PBEsol, RPBE, optB86b-vdW, in our DFT code (108 atoms): 112 s on 8 vCPUs (AMD EPYC).", "relaxations of a reference crystal or molecule in each functional, in our DFT code, 8 runs (1 to 9 atoms): 5 to 60 s each on 8 vCPUs (AMD EPYC).", "a search for single sites' forms with the learned potential PET-OMat-S 1.0, which only proposes structures (108 atoms): 99 s on 4 vCPUs (AMD EPYC).", "r²SCAN relaxations of one site, in our DFT code (108 atoms): 93 s on 8 vCPUs (AMD EPYC 9755).", "r²SCAN single points at the full cutoff, on the fine mesh with a search for lower electronic states, and on the coarse mesh, in our DFT code (108 atoms): 34 s on one H100.", "single points in PBEsol, RPBE, optB86b-vdW, in our DFT code (108 atoms): 11 s on one H100."]}